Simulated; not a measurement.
{"formula": "Na3TlY2O6", "space_group": "C2/m", "property": "effective masses", "method": {"name": "r²SCAN without spin–orbit coupling or phonons, as the bare bands' conductivity masses, averaged over each edge's carriers at 300 K", "program": "The DFT code and BoltzTraP2 26.3.1", "known_error": "We have no test on bands as narrow as its holes', whose masses depend strongly on the functional, and whose real carriers often hop as small polarons, while in our tests the electrons' masses of 12 semiconductors were 8% off HSE06's."}, "notes": ["A carrier's mass is the harmonic mean over directions.", "The distance to the next band is the least at one k-point, among the states within 0.1 eV of the edge.", "Coordinates of k are in the reciprocal axes of the conventional cell.", "The remaining notes are on the crystal's structure and ground state.", "The gap in r²SCAN is typically 20 to 30% too narrow, by our tests."], "structure": {"cell": {"a": 5.854, "b": 10.132, "c": 5.867, "beta": 109.41}, "sites": [["Na", "2a", 0, 0, 0], ["Na", "4g", 0, 0.3383, 0], ["Tl", "2d", 0, 0.5, 0.5], ["Y", "4h", 0, 0.1669, 0.5], ["O", "4i", 0.2337, 0, 0.7204], ["O", "8j", 0.2428, 0.3305, 0.7198]], "relaxed_in": "r²SCAN", "starting_structure": "a calculated one from the Alexandria database"}, "values": {"electron_mass_mₑ": 0.55, "electron_masses_by_direction_mₑ": {"at 3° from the normal to the ab plane": 0.69, "across that direction": 0.5}, "electron_density_of_states_mass_mₑ": 0.53, "effective_density_of_conduction_states_at_300_K_per_cm3": 9.8e+18, "conduction_bottom_at": "Γ", "distance_to_the_next_conduction_band_eV": 3.9, "hole_mass_mₑ": 4.3, "hole_masses_by_direction_mₑ": {"at 6° from the normal to the bc plane": 2.9, "along b": 4.3, "at 6° from c": 8.3}, "hole_density_of_states_mass_mₑ": 4.5, "effective_density_of_valence_states_at_300_K_per_cm3": 2.4e+20, "valence_top_at": "zone-boundary point k = (0, 1, 0)", "distance_to_the_next_valence_band_eV": 0.03}, "ground_state": {"method": "r²SCAN", "program": "dft", "energy_above_hull_meV_per_atom": 26, "magnetic_order": "none"}, "run_times": {"this_property": ["r²SCAN single point with band energies (12 atoms, 63 k-points, bands at 94 k-points): 30 s on 4 vCPUs (Intel Xeon).", "r²SCAN single point with band energies, 4 runs (12 atoms, 63 k-points): from 12 s (bands at 262 k-points) to 25 s (bands at 320 k-points) on 16 vCPUs (Intel Xeon), summing to 73 s.", "BoltzTraP2, band interpolation and Boltzmann transport (12 atoms, 6 bands, 614 irreducible k-points): 8 s on 4 vCPUs (AMD EPYC).", "Together these used 22 vCPU-minutes."]}}